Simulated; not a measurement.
{"formula": "Mo2AlC", "space_group": "P6_3/mmc", "property": "electric field gradients and quadrupole couplings", "method": {"name": "r²SCAN", "program": "dft", "known_error": "In our tests on 74 crystals, 83 quadrupole couplings of various elements lay typically 10% from the measured ones, and within 25% four times in five, though small ones can be far off."}, "notes": ["The gradients are for atoms at rest. Vzz is the tensor's principal value of largest size. A coupling is the size of eQVzz/h, for the isotope's tabulated quadrupole moment Q (Stone, IAEA, INDC(NDS)-0833, 2021)."], "caution": "Some of these results are doubtful; see the notes after them.", "values": {"sites": {"Mo": {"Vzz_1e21_V_per_m2": 1.63, "asymmetry": 0.0, "isotope": "95Mo", "quadrupole_coupling_size_MHz": 0.867, "highest_NQR_line_MHz": 0.26}, "Al": {"Vzz_1e21_V_per_m2": -3.99, "asymmetry": 0.0, "Vzz_axis": "along c", "isotope": "27Al", "quadrupole_coupling_size_MHz": 14.2, "highest_NQR_line_MHz": 4.25}, "C": {"Vzz_1e21_V_per_m2": -0.09, "asymmetry": 0.0}}}, "structure": {"cell": {"a": 3.011, "c": 13.454}, "sites": [["Mo", "4f", "1/3", "2/3", 0.5893], ["Al", "2c", "1/3", "2/3", 0.25], ["C", "2a", 0, 0, 0]], "relaxed_in": "r²SCAN", "starting_structure": "a calculated one, made by putting other elements into a structure from the Materials Project or the Crystallography Open Database and relaxing it with the learned potential PET-OMat"}, "ground_state": {"method": "r²SCAN", "program": "dft", "energy_above_hull_meV_per_atom": 65, "magnetic_order": "none"}, "notes_on_the_results": {"notes": ["By Löwdin's projections, Al's p orbital along the axis of Vzz holds 0.93 electrons, and the two across it 0.65 each on average. These counts move charge from anions to cations, so they compare only between sites with like neighbours, and to about 0.03 electron. In our tests such counts followed large changes of a gradient, but not always those of about 10%.", "At Mo and C, a coarser mesh of k-points may change the gradient by up to a quarter, or by 0.04 × 10²¹ V/m² where it is small."]}, "run_times": {"this_property": ["r²SCAN single point with electric field gradients (8 atoms, 4,374 k-points): 7 s on 16 vCPUs (AMD EPYC).", "r²SCAN single point with electric field gradients (8 atoms, 2,205 k-points): 11 s on 4 vCPUs (AMD EPYC).", "r²SCAN single point (8 atoms, 1,024 k-points): 7 s on 4 vCPUs (AMD EPYC).", "Together these used 3.1 vCPU-minutes."]}}